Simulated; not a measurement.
{"formula": "Ge", "space_group": "P6_3/mmc", "property": "Seebeck coefficient against doping and temperature", "of": {"carriers": "electrons"}, "method": {"name": "Boltzmann equation at a constant relaxation time, on r²SCAN's bands with spin–orbit coupling", "program": "The DFT code and BoltzTraP2 26.3.1", "known_error": "In our tests on 18 doped crystals with gaps under 1 eV in r²SCAN, it missed 76 measured coefficients by 24 μV/K in the median, and nine in ten by under 100. Our checks add no k-points between the lines that a note describes, so a value can occasionally be off by several times what they show, above all where many bands cross near an edge, as in a supercell."}, "notes": ["The undoped values hang on the gap, and the coefficient above all on the assumption that electrons and holes have the same relaxation time. At 300 K they hold only for a perfect crystal, since a real one's defects can outnumber so few carriers.", "Each mass is that of one parabolic band with as many electrons and the same conductivity or Seebeck coefficient. Those are of the electrons alone, and count the undoped crystal's own among them.", "The values without an axis are for grains of all orientations side by side.", "While one sign of carrier conducts, the coefficient depends on how the relaxation time changes with energy, and not on its length. The second set of values has scattering in proportion to the density of states, which in doped crystals missed measurements by more, nearly always falling short, and sometimes had the wrong sign.", "Doping only moves the Fermi level in the static crystal's bands, which is crude at 10²¹ per cm³. Phonon drag and polarons are left out, and whether the crystal can be so doped or so heated isn't calculated."], "caution": "Some of these results are doubtful; see the notes after them.", "values": {"net_doping_per_cm3": [1e+18, 1e+19, 1e+20, 1e+21], "seebeck_coefficient_microvolt_per_K": {"300 K": [-289, -124, -96, -38], "600 K": [-228, -252, -169, -74], "900 K": [-192, -262, -229, -106]}, "seebeck_coefficient_with_scattering_by_density_of_states_microvolt_per_K": {"300 K": [-244, -81, 43, -18], "600 K": [-188, -139, -2, -28], "900 K": [-127, -138, -53, -33]}, "seebeck_coefficient_by_axis_microvolt_per_K": {"a": {"300 K": [-288, -122, -84, -38], "600 K": [-242, -239, -154, -75], "900 K": [-204, -259, -216, -108]}, "c": {"300 K": [null, null, -163, -38], "600 K": [-111, -383, -242, -71], "900 K": [-138, -275, -282, -101]}}, "conductivity_over_relaxation_time_1e18_per_ohm_m_s": {"300 K": [0.24, 2.3, 18, 120], "600 K": [0.62, 2.1, 16, 120], "900 K": [2.1, 2.8, 15, 110]}, "conductivity_over_relaxation_time_by_axis_1e18_per_ohm_m_s": {"a": {"300 K": [0.35, 3.3, 23, 130], "600 K": [0.83, 2.9, 20, 130], "900 K": [2.5, 3.5, 18, 130]}, "c": {"300 K": [null, null, 8.0, 100], "600 K": [0.2, 0.55, 8.5, 95], "900 K": [1.1, 1.4, 8.8, 88]}}, "undoped_seebeck_coefficient_microvolt_per_K": {"300 K": -196, "600 K": -181, "900 K": -180}, "undoped_seebeck_coefficient_with_scattering_by_density_of_states_microvolt_per_K": {"300 K": -178, "600 K": -173, "900 K": -124}, "undoped_seebeck_coefficient_by_axis_microvolt_per_K": {"a": {"300 K": -233, "600 K": -205, "900 K": -194}, "c": {"300 K": null, "600 K": -4, "900 K": -118}}, "undoped_conductivity_over_relaxation_time_1e18_per_ohm_m_s": {"300 K": 0.032, "600 K": 0.54, "900 K": 2.0}, "undoped_conductivity_over_relaxation_time_by_axis_1e18_per_ohm_m_s": {"a": {"300 K": 0.044, "600 K": 0.71, "900 K": 2.5}, "c": {"300 K": null, "600 K": 0.2, "900 K": 1.1}}, "undoped_carriers_of_each_sign_per_cm3": {"300 K": 9.3e+16, "600 K": 1.9e+18, "900 K": 8.7e+18}, "fermi_level_above_the_conduction_band_bottom_eV": {"300 K": [-0.02, 0.07, 0.24, 0.45], "600 K": [-0.06, 0.02, 0.19, 0.44], "900 K": [-0.07, -0.03, 0.14, 0.42]}, "conductivity_mass_in_electron_masses": {"300 K": [0.12, 0.12, 0.16, 0.23], "600 K": [0.14, 0.14, 0.17, 0.24], "900 K": [0.17, 0.17, 0.19, 0.25]}, "seebeck_mass_in_electron_masses": {"300 K": [0.21, 0.22, 0.74, 1.3], "600 K": [0.33, 0.38, 0.79, 1.3], "900 K": [0.64, 0.66, 0.9, 1.3]}, "highest_power_factor_over_relaxation_time_1e10_W_per_m_K2_s": {"300 K": 24, "600 K": 73, "900 K": 130}, "doping_at_that_power_factor_per_cm3": {"300 K": 4e+20, "600 K": 5e+20, "900 K": 7e+20}, "seebeck_coefficient_at_that_power_factor_microvolt_per_K": {"300 K": -67, "600 K": -107, "900 K": -124}, "with_a_coefficient_of_at_least_100_microvolt_per_K": {"highest_power_factor_over_relaxation_time_1e10_W_per_m_K2_s": {"300 K": 3.8}, "doping_at_that_power_factor_per_cm3": {"300 K": 2e+19}, "seebeck_coefficient_at_that_power_factor_microvolt_per_K": {"300 K": -101}}, "gap_of_these_bands_eV": 0.17}, "structure": {"cell": {"a": 4.004, "c": 13.144}, "sites": [["Ge", "4e", 0, 0, 0.0932], ["Ge", "4f", "1/3", "2/3", 0.1559]], "relaxed_in": "r²SCAN", "starting_structure": "a calculated one from the Materials Project"}, "ground_state": {"method": "r²SCAN", "program": "dft", "energy_above_hull_meV_per_atom": 8, "magnetic_order": "none"}, "notes_on_the_results": {"notes": ["The undoped crystal's own electrons and holes change the coefficient by 10 μV/K or more up to 10¹⁹ per cm³ at 600 K and up to 10¹⁹ at 900 K, and the second set's often at heavier doping and lower temperature too. Those values hang on the gap, and on giving electrons and holes the same relaxation time. r²SCAN usually makes a gap too narrow. HSE06 gives these bands a gap of 0.53 eV.", "The bands have a gap of 0.17 eV, against a gap of 0.27 eV without spin–orbit coupling.", "The sums count the calculated bands' states within 1.2 eV of the band edges, with BoltzTraP2's limit on the Fermi function's argument (fd._FD_XMAX) set to 60. For the second set, our script finds the mean squared velocity at each energy in bins of 0.005 meV, on up to eight randomly shifted k-meshes.", "BoltzTraP2 interpolated the bands from 222 k-points that symmetry leaves distinct, and misses further points near the edges by about 2 meV. The crystal's lattice planes lie up to 13.1 Å apart, so each k-point near a band edge was put on a line of 12 across the zone, at right angles to those planes. As a check, the sums were repeated with lines of half as many, and with a Fourier series that is smoother from one line to the next, and on a coarser mesh of the interpolated bands, each time with other random shifts. That changes the given tables of Seebeck coefficients and conductivities by 4% or less, with a coefficient's size taken as at least 86 μV/K and at most 500. Any that it changes by over 5%, or doesn't give, is null, as is an axis's coefficient wherever its conductivity is. So is any mass or power factor that rests on one, or itself changes by over 10%, or whose best doping isn't settled.", "The highest power factor is sought among the dopings of 10¹⁷ to 10²¹ per cm³ that give the coefficient the carriers' own sign, and leave the Fermi level within 0.5 eV of the gap. At 300 K its coefficient is under 100 μV/K in size, so the carriers' own conduction of heat would leave a poor thermoelectric.", "The remaining notes are on the crystal's structure and ground state.", "Another structure of this formula, a measured one (COD 9011999) in space group Fd-3m, lies 7 meV per atom below the crystal.", "In r²SCAN, a gap as narrow as this crystal's is often half the real one, or less."]}, "run_times": {"this_property": ["r²SCAN+SOC single point with band energies, 4 runs (8 atoms, 147 k-points): from 8 s (bands at 24 k-points) to 13 s (bands at 82 k-points) on 16 vCPUs, summing to 39 s.", "r²SCAN+SOC single point with band energies (8 atoms, 147 k-points, bands at 91 k-points): 42 s on 4 vCPUs (Intel Xeon).", "BoltzTraP2, band interpolation and Boltzmann transport, 4 runs (8 atoms, 11 bands): from 16 s to 44 s (both of those: 222 irreducible k-points) on 4 vCPUs (Intel Xeon), summing to 1.9 min.", "Together these used 21 vCPU-minutes."]}}